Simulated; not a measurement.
{"formula": "V3Br7Cl", "space_group": "P3m1", "property": "band gap", "method": {"name": "HSE06, without phonons or spin–orbit coupling", "program": "dft", "known_error": "In our tests on 44 magnetic insulators of 3d metals, HSE06 missed the measured gap, mostly an edge of absorption, by 0.7 eV on average, and was usually too wide."}, "notes": ["HSE06's band edges were sought on its k-mesh, at points where the ground state's bands lie at or near their edges, and where its own levels pointed to a narrower gap. So a place that symmetry doesn't fix is usually taken from those bands, and is only rough.", "HSE06 can hold up moments and open a false gap in a compound that is really a metal, as many with one d electron or a mixed valence are.", "Coordinates of k are in the reciprocal axes of the conventional cell.", "The remaining notes are on the crystal's structure and ground state.", "r²SCAN+U+rVV10 can choose the wrong magnetic order, or give one to a crystal that really has none."], "caution": "Some of these results are doubtful; see the notes after them.", "structure": {"cell": {"a": 7.394, "c": 6.034}, "sites": [["V", "3d", 0.1682, 0.8318, 0], ["Br", "1a", 0, 0, 0.2476], ["Br", "3d", 0.4954, 0.5046, 0.2389], ["Br", "3d", 0.8371, 0.1629, 0.7651], ["Cl", "1b", "1/3", "2/3", 0.7774]], "relaxed_in": "r²SCAN+U+rVV10 (U = 1 eV on V)", "starting_structure": "a guess, made by putting other elements into another crystal's structure, and relaxing or resizing it with learned potentials"}, "values": {"band_gap_eV": 0.89, "gap_type": "direct", "valence_top_at": "near k = (0.5, 0, 0.47)", "conduction_bottom_at": "near k = (0.5, 0, 0.47)", "least_direct_gap_eV": 0.89, "sizes_of_the_largest_moments_within_atomic_spheres_μB": {"V": 2.46}}, "ground_state": {"method": "r²SCAN+U+rVV10", "program": "dft", "energy_above_hull_meV_per_atom": 16, "band_gap_eV": 0.0, "magnetic_order": "ferromagnetic", "kind_of_order_is_decided_in_this_method": false}, "notes_on_the_results": {"notes": ["Those differ slightly, which adds to the error of any difference between the runs, and can by itself fail a check.", "Both edges belong to the majority spin.", "The valence bands are as high at M, to within 0.01 eV.", "HSE06's state is the lower of two that were found with the d or f orbitals filled differently, by 16 meV per atom.", "The structure was relaxed as a metal's, since r²SCAN+U+rVV10 leaves it no gap.", "The remaining notes are on the crystal's structure and ground state.", "The magnetic order is undecided, since the lowest states are too close to rank with confidence.", "The ground state's Fermi level lies about 0.3 eV above a gap of about 0.6 eV, with 1 electron between them for every 11 atoms.", "The crystal comes out as a metal with its U, which suits insulators: a U favours moments, and an order of charges or orbitals that would open a gap can be missed."]}, "run_times": {"this_property": ["HSE06 single point with band energies (11 atoms, 80 k-points, bands at 11 k-points, spin-polarised): 1.8 min on 16 vCPUs (AMD EPYC).", "HSE06 single point with band energies, 2 runs (11 atoms, 80 k-points, spin-polarised): 3.4 min (bands at 11 k-points) and 4.4 min (bands at 20 k-points) on 32 vCPUs (Intel Xeon).", "PBEsol+U single point (11 atoms, 9 k-points, spin-polarised): 7 s on 4 vCPUs (AMD EPYC).", "PBEsol+U search for the lowest filling of the orbitals (11 atoms, 9 k-points, spin-polarised, light settings): 73 s on 4 vCPUs (AMD EPYC).", "PBEsol+U single point (11 atoms, 9 k-points, spin-polarised): 5 s on 4 vCPUs (AMD EPYC).", "Together these used 4.7 vCPU-hours."]}}